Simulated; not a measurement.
{"formula": "Y3BiS6", "space_group": "R-3", "property": "phonon spectrum", "method": {"name": "harmonic phonons by finite displacements in r²SCAN+rVV10", "program": "The DFT code for the forces and phonopy 4.13 for the interpolation, with our own scripts for the force constants and sums", "known_error": "In our tests of r²SCAN on insulators without moments, the highest optical frequency at Γ, without any longitudinal shift, was typically 1.3% from the measured one (91 crystals) and the entropy at 298 K 1.2% (62), with nine in ten within about 6 and 4%, but one soft polar mode was 30% too low."}, "notes": ["The force constants are from frozen waves at 4 distinct wavevectors, on a superlattice that is at least 16 Å across.", "The LO–TO splitting is from Born charges and ε∞ found by perturbation theory with r²SCAN.", "The optical frequencies at Γ are without the shift of the longitudinal modes.", "The sums over the modes are given whether or not the crystal survives to each temperature, and leave out anharmonicity and thermal expansion.", "An instability between the calculated wavevectors could be missed, as could a weak one to a uniform strain.", "The Debye temperature is that of a Debye spectrum with the same mean frequency, and can lie far from the usual one, which rests on the sound waves.", "The dispersion's lines are in the reciprocal axes of the conventional cell, and run from Γ up to the wave that doubles the primitive cell. A point with * is interpolated, which is least sure for the lowest branches, and can make a real mode imaginary. At ζ = 0 the longitudinal modes have their shift for that direction.", "Wavevectors q are in the reciprocal axes of the conventional cell.", "The vibrations are calculated without spin–orbit coupling, which can shift them with such heavy atoms.", "The remaining notes are on the crystal's structure and ground state.", "Without spin–orbit coupling, the gap in r²SCAN+rVV10 of a compound of Pb, Bi or Po can be far wider than the real one, as it is in PbTe and Bi₂Te₃.", "With spin–orbit coupling a gap in r²SCAN+rVV10 is usually too narrow, so it needn't be nearer the real one than the gap without."], "structure": {"cell": {"a": 11.461, "c": 13.767}, "sites": [["Y", "18f", 0.0485, 0.2691, 0.2053], ["Bi", "3a", 0, 0, 0], ["Bi", "3b", 0, 0, 0.5], ["S", "18f", 0.0175, 0.2175, 0.3984], ["S", "18f", 0.0308, 0.1927, 0.8688]], "relaxed_in": "r²SCAN+rVV10", "starting_structure": "a calculated one from the Alexandria database"}, "values": {"has_imaginary_modes": false, "highest_frequency_cm-1": 346, "optical_frequencies_at_gamma_cm-1": [50, 50, 56, 69, 69, 84, 94, 96, 101, 101, 108, 113, 113, 128, 128, 139, 143, 148, 148, 164, 164, 165, 165, 171, 171, 176, 177, 180, 180, 194, 195, 195, 199, 201, 201, 203, 222, 222, 229, 235, 247, 247, 256, 259, 259, 263, 282, 282, 286, 297, 297, 305, 305, 315, 324, 324, 339], "highest_longitudinal_frequency_at_gamma_cm-1": 346, "frequencies_at_zone_boundary_cm-1": {"q = (1/2, 0, 1/2)": [39, 41, 45, 47, 65, 66, 69, 74, 82, 85, 89, 93, 101, 101, 107, 113, 122, 130, 136, 137, 145, 146, 164, 165, 166, 168, 170, 178, 180, 181, 186, 186, 189, 190, 194, 197, 199, 205, 214, 214, 219, 236, 241, 246, 253, 262, 268, 274, 279, 281, 281, 289, 292, 302, 309, 315, 317, 328, 336, 341], "q = (0, 1/2, 1)": [40, 47, 48, 56, 64, 65, 68, 73, 79, 83, 84, 87, 95, 108, 117, 121, 125, 131, 135, 140, 144, 147, 153, 155, 158, 170, 170, 172, 178, 181, 181, 188, 193, 195, 195, 197, 199, 204, 205, 222, 225, 235, 240, 256, 256, 264, 264, 274, 275, 277, 283, 285, 302, 303, 307, 314, 318, 326, 336, 342], "q = (0, 0, 3/2)": [50, 50, 50, 51, 55, 55, 75, 75, 78, 78, 84, 89, 104, 104, 113, 113, 133, 137, 137, 149, 150, 150, 152, 162, 162, 163, 169, 171, 172, 172, 183, 183, 188, 192, 192, 194, 203, 203, 216, 216, 218, 240, 240, 262, 262, 266, 266, 267, 278, 278, 284, 284, 288, 300, 316, 316, 319, 319, 335, 344]}, "dispersion_cm-1": {"(ζ, 0, 0)": {"ζ = 0": [0, 0, 0, 50, 50, 56, 69, 69, 84, 94, 96, 101, 101, 108, 113, 114, 128, 128, 139, 143, 148, 153, 164, 164, 165, 165, 171, 171, 176, 177, 180, 188, 194, 195, 195, 199, 201, 203, 217, 222, 222, 229, 235, 247, 256, 258, 259, 263, 282, 282, 286, 295, 297, 297, 305, 315, 324, 324, 339, 343], "ζ = 3/4*": [43, 47, 49, 54, 56, 66, 70, 72, 77, 83, 85, 93, 101, 107, 112, 117, 120, 126, 137, 144, 145, 153, 155, 162, 165, 168, 172, 173, 176, 178, 184, 185, 188, 190, 193, 196, 197, 208, 210, 219, 224, 236, 244, 253, 256, 261, 269, 272, 274, 276, 285, 286, 296, 299, 311, 313, 318, 327, 336, 343], "ζ = 3/2": [40, 47, 48, 56, 64, 65, 68, 73, 79, 83, 84, 87, 95, 108, 117, 121, 125, 131, 135, 140, 144, 147, 153, 155, 158, 170, 170, 172, 178, 181, 181, 188, 193, 195, 195, 197, 199, 204, 205, 222, 225, 235, 240, 256, 256, 264, 264, 274, 275, 277, 283, 285, 302, 303, 307, 314, 318, 326, 336, 342]}, "(ζ, ζ, 0)": {"ζ = 0": [0, 0, 0, 50, 50, 56, 69, 69, 84, 94, 96, 101, 101, 108, 113, 114, 128, 128, 139, 143, 148, 153, 164, 164, 165, 165, 171, 171, 176, 177, 180, 188, 194, 195, 195, 199, 201, 203, 217, 222, 222, 229, 235, 247, 256, 258, 259, 263, 282, 282, 286, 295, 297, 297, 305, 315, 324, 324, 339, 343], "ζ = 1/3*": [37, 42, 48, 56, 58, 68, 70, 75, 78, 83, 88, 93, 95, 98, 102, 124, 128, 132, 140, 144, 147, 148, 154, 157, 163, 166, 170, 175, 181, 181, 185, 187, 188, 190, 194, 195, 201, 204, 209, 222, 223, 237, 240, 249, 255, 263, 267, 273, 277, 279, 282, 287, 298, 301, 306, 314, 321, 327, 335, 343], "ζ = 1/2": [40, 47, 48, 56, 64, 65, 68, 73, 79, 83, 84, 87, 95, 108, 117, 121, 125, 131, 135, 140, 144, 147, 153, 155, 158, 170, 170, 172, 178, 181, 181, 188, 193, 195, 195, 197, 199, 204, 205, 222, 225, 235, 240, 256, 256, 264, 264, 274, 275, 277, 283, 285, 302, 303, 307, 314, 318, 326, 336, 342]}, "(0, 0, ζ)": {"ζ = 0": [0, 0, 0, 50, 50, 56, 69, 69, 85, 94, 96, 101, 101, 108, 113, 113, 128, 128, 139, 143, 148, 148, 164, 164, 165, 165, 171, 171, 177, 180, 180, 181, 195, 195, 196, 201, 201, 203, 209, 222, 222, 229, 242, 247, 247, 256, 259, 259, 282, 282, 284, 297, 297, 305, 305, 315, 324, 324, 339, 346], "ζ = 3/4*": [34, 34, 54, 59, 59, 60, 72, 72, 86, 86, 87, 94, 101, 101, 102, 122, 122, 128, 138, 138, 143, 157, 157, 158, 165, 165, 171, 174, 174, 180, 188, 188, 191, 194, 194, 198, 198, 200, 211, 224, 224, 234, 243, 254, 254, 260, 265, 265, 275, 275, 290, 290, 293, 303, 308, 308, 323, 323, 339, 342], "ζ = 3/2": [50, 50, 50, 51, 55, 55, 75, 75, 78, 78, 84, 89, 104, 104, 113, 113, 133, 137, 137, 149, 150, 150, 152, 162, 162, 163, 169, 171, 172, 172, 183, 183, 188, 192, 192, 194, 203, 203, 216, 216, 218, 240, 240, 262, 262, 266, 266, 267, 278, 278, 284, 284, 288, 300, 316, 316, 319, 319, 335, 344]}}, "density_of_states": {"bin_width_cm-1": 20, "percent_of_modes": [0, 1, 6, 7, 7, 5, 6, 7, 9, 13, 5, 4, 5, 8, 6, 6, 4, 2]}, "mean_frequency_cm-1": 184, "mean_frequency_by_element_cm-1": {"Y": 142, "Bi": 87, "S": 221}, "debye_temperature_of_the_mean_frequency_K": 353, "widest_gap_cm-1": 0, "zero_point_energy_meV_per_atom": 34.2, "vibrational_free_energy_meV_per_atom": {"50 K": 34, "100 K": 30, "200 K": 12, "298 K": -17, "600 K": -147, "1000 K": -379}, "vibrational_entropy_J_per_K_mol_atoms": {"50 K": 3.6, "100 K": 10.8, "200 K": 23.5, "298 K": 32.3, "600 K": 49.1, "1000 K": 61.6}, "isochoric_heat_capacity_J_per_K_mol_atoms": {"50 K": 6.6, "100 K": 14.6, "200 K": 21.2, "298 K": 23.1, "600 K": 24.5, "1000 K": 24.8}, "isochoric_specific_heat_at_298_K_J_per_g_K": 0.346, "mean_on_site_force_constant_N_per_m": {"Y": 129, "Bi": 128, "S": 103}, "rms_displacement_along_one_axis_at_298_K_Å": {"Y": 0.097, "Bi": 0.101, "S": 0.106}, "rms_displacement_along_one_axis_at_0_K_Å": {"Y": 0.041, "Bi": 0.035, "S": 0.054}, "rms_displacement_by_axis_at_298_K_Å": {"Y": {"c": 0.097, "perpendicular to c": 0.097}, "Bi": {"c": 0.104, "perpendicular to c": 0.1}, "S": {"c": 0.116, "perpendicular to c": 0.101}}}, "ground_state": {"method": "r²SCAN+rVV10", "program": "dft", "energy_above_hull_meV_per_atom": 66, "magnetic_order": "none"}, "notes_on_the_results": {"notes": ["The zone's boundary is listed only where a wave doubles the cell. The softest mode there has 47% of its kinetic energy on Bi, 27% on Y and 26% on S.", "The spectrum has no gap wider than 6 cm⁻¹.", "The remaining notes are on the crystal's structure and ground state.", "Another structure of this formula, one from Alexandria in space group P2_1/m, lies 45 meV per atom below the crystal."]}, "run_times": {"this_property": ["r²SCAN+rVV10 single point, 96 runs: from 9 s (20 atoms, 4×4×4 k-mesh) to 2.4 min (40 atoms, 32 k-points) on 16 vCPUs, summing to 89 min.", "r²SCAN DFPT permittivity and Born charges with their ground state (20 atoms, 32 k-points, further k-points of its own for the field's response): 14 s on 16 vCPUs (AMD EPYC).", "phonopy, phonon spectrum and thermal properties from given force constants (20 atoms): 6 s on 4 vCPUs (Intel Xeon).", "phonopy, phonon density of states from given force constants (20 atoms): 2 s on 4 vCPUs (Intel Xeon).", "phonopy, phonon dispersion from given force constants (20 atoms): 2 s on 4 vCPUs (Intel Xeon).", "Together these used 24 vCPU-hours."]}}